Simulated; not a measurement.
{"formula": "Cu2WO4", "space_group": "P-1", "property": "point defect", "of": {"defect": "F on O's site", "site": ["O", "2i", 0.489, 0.4536, 0.658]}, "method": {"name": "r²SCAN supercell at one k-point, searched from several starting structures in PBEsol, relaxed in VASP, given its energies by single points in our DFT code, corrected for its size, and set against HSE06's band edges", "program": "VASP 6.6.1 for the supercells' structures, with our DFT code for their energies, our DFT code for the band edges and the permittivity, and pydefect 0.10.1 for the correction", "known_error": "Twenty donors' levels were 0.15 eV from measured ones on average, but the seven deeper than 0.1 eV were 0.4 off and the worst 1.4; formation energies were 0.5 eV off for Schottky and Frenkel pairs, nearly all in halides, and a like calculation of neutral oxygen vacancies was 0.8 eV off. All those tests but the oxygen vacancies' had VASP's energies for the supercells, and not our DFT code's. The cells weren't relaxed again in our DFT code, which would usually change the energies only slightly. A capture's relaxation and emission peak are more sensitive to that."}, "notes": ["Only the nearest neighbours are listed, so longer bonds may be left out.", "The remaining notes are on the crystal's structure and ground state.", "r²SCAN binds monovalent Cu in oxides too weakly against divalent Cu and the metal, by about 0.1 eV for each Cu atom in our test against measurement. So it makes Cu₂O unstable against CuO and Cu, though the real one is stable.", "r²SCAN puts Cu's and Ag's filled d levels too high, so such a compound's gap is typically 0.8 to 1.5 eV too narrow, and can close."], "caution": "Some of these results are doubtful; see the notes after them.", "values": {"host_band_gap_eV": 2.34, "stable_charges": [1, 0, -1], "transition_levels": [{"charges": "+1/0", "above_valence_band_eV": 1.43, "below_conduction_band_eV": 0.91}, {"charges": "0/-1", "above_valence_band_eV": 1.92, "below_conduction_band_eV": 0.42}], "formation_energy_with_fermi_level_at_valence_band_top_eV": {"+1": 0.01, "0": 1.43, "-1": 3.35}, "formation_energy_with_fermi_level_in_mid_gap_eV": 1.17, "growth_for_these_energies": {"favours_the_defect": "most", "chemical_potentials_from_elements_at_0_K_eV": {"F": -2.82, "O": -1.54}, "in_equilibrium_with": ["the phases into which the crystal would decompose, in its place", "elemental Cu", "solid WO₃ from the Materials Project", "solid CuWO₃F₂ from the Materials Project"]}, "unpaired_electrons": {"+1": 0, "0": 1, "-1": 0}, "capture_of_a_carrier": {"charge_before": 0, "captures": "hole", "zero_phonon_line_eV": 1.43, "relaxation_energy_eV": 0.4, "mean_phonon_energy_meV": 60, "huang_rhys_factor": null, "classical_barrier_to_nonradiative_capture_eV": null, "emission_peak_if_radiative_eV": 1.03, "emission_width_at_300_K_eV": 0.4}}, "structure": {"cell": {"a": 5.861, "b": 7.89, "c": 8.142, "alpha": 110.19, "beta": 95.1, "gamma": 93}, "sites": [["Cu", "1a", 0, 0, 0], ["Cu", "1b", 0, 0, 0.5], ["Cu", "2i", 0.1283, 0.3617, 0.0481], ["Cu", "2i", 0.143, 0.2423, 0.3368], ["Cu", "2i", 0.2193, 0.7041, 0.4013], ["W", "2i", 0.3475, 0.638, 0.7747], ["W", "2i", 0.4913, 0.072, 0.8201], ["O", "2i", 0.1341, 0.6645, 0.6025], ["O", "2i", 0.1389, 0.5415, 0.8754], ["O", "2i", 0.2493, 0.0652, 0.6696], ["O", "2i", 0.2801, 0.8215, 0.2472], ["O", "2i", 0.2921, 0.9226, 0.9488], ["O", "2i", 0.4196, 0.2871, 0.0086], ["O", "2i", 0.4342, 0.1735, 0.2867], ["O", "2i", 0.489, 0.4536, 0.658]], "relaxed_in": "r²SCAN", "starting_structure": "a calculated one from the Materials Project"}, "ground_state": {"method": "r²SCAN", "program": "our DFT code", "energy_above_hull_meV_per_atom": 54, "magnetic_order": "none"}, "notes_on_the_results": {"notes": ["Charges from +1 to −1 were calculated, in a supercell of 84 atoms whose images lie 10.1 Å apart. There, at one mean-value k-point, away from Γ, VASP relaxed eleven defect structures with PBEsol, and then, with r²SCAN, the best at each charge that the defect held. A relaxation stops, often at its first step in the second functional, once it is predicted to gain under 4 meV more in the first or 8 meV in the second, and that gain is counted. One that runs out of steps may have up to 50 meV left. The size correction (after Kumagai and Oba) uses a static permittivity of 10.8 to 12.5 by axis. Of three sites it is on the one that is lowest at a charge of +1, by 0.40 and 0.47 eV in PBEsol. Its other charges were started only there, and on another site its levels may differ. Of the eight sites that O has, only three were calculated.", "Aligned by the mean electrostatic potential, HSE06's valence-band top lies 0.76 eV below r²SCAN's, and its conduction-band bottom 0.28 eV above r²SCAN's, whose gap is 1.29 eV with the supercell's settings. These values leave out spin–orbit coupling, which narrows the ground state's gap by 0.05 eV. Unless it is said below, a deep level stays put while those edges move, so its depth changes by that edge's shift.", "The formation energies and levels are from single points in our DFT code with r²SCAN, at the same k-point, on the structures that VASP relaxed: the perfect cell's and the defect's at charges of +1, 0 and −1. The elements' energies are our DFT code's too, as the chemical potentials are. The structures, the spins, the orbitals that decide which states count and the relaxation that follows a capture are VASP's. So are r²SCAN's own gap and band edges above.", "At a charge of +1, it has 1 W at 1.91 Å, where O had 1 W at 1.74 Å. At a charge of 0, with one unpaired electron and 74% of the atoms' spin on one W, it has 1 W at 1.94 Å, where O had 1 W at 1.74 Å. At a charge of −1, it has 1 W at 1.96 Å, where O had 1 W at 1.74 Å.", "These energies put the crystal 54 meV per atom above its competing phases of other formulas, so it is taken as level with them, which narrows the chemical potentials' range or fixes them.", "At a charge of 0 the defect can capture a hole from the valence-band top, which frees 1.43 eV. The atoms then move, by 3.3 amu^½ Å in mass-weighted distance, and give 0.40 eV to phonons, so the emission peaks at 1.03 eV. Of that relaxation, 0.12 eV is the correction for the cell's size, mostly for the ions' polarisation beyond it. The motion and its forces are only those within the cell. By the forces that set off that motion, the phonons' mean energy is 60 meV. That makes the band 0.36 eV wide at half its height in the cold, and 0.40 eV at 300 K. The classical barrier to capture and the Huang–Rhys factor are too sensitive to the small forces that were left on the initial structure to be given. Any error in HSE06's gap passes into these energies. Stiff modes rule the phonons' mean energy, and far softer ones the atoms' motion, so a Huang–Rhys factor made from that energy couldn't be trusted. In our tests in GaN, this method's emission peaks were 0.15 to 0.9 eV too low.", "F₂ and O₂ are taken as no richer than at 1000 K and 1 bar, and all else is at 0 K. No growth is in equilibrium with so unstable a crystal. Its own atoms' chemical potentials are on average 0.05 eV higher than those that are used, and one element's may be several times that, which would shift the formation energies, but not the levels.", "The remaining notes are on the crystal's structure and ground state.", "Learned potentials relaxed some other structures of this formula and put them higher, and DFT didn't calculate them, so one may still be lower."]}, "run_times": {"this_property": ["Our DFT code, r²SCAN single point (28 atoms, 36 k-points): 11 s on 16 vCPUs (AMD EPYC).", "Our DFT code, r²SCAN single point, 4 runs (84 atoms, 1 k-point): from 77 s to 3.2 min (spin-polarised) on 4 vCPUs (Intel Xeon), summing to 7.6 min.", "Our DFT code, HSE06 single point with band energies (28 atoms, 48 k-points, bands at 4 k-points): 4.4 min on 32 vCPUs (AMD EPYC).", "Our DFT code, r²SCAN single point with band energies (28 atoms, 60 k-points, bands at 4 k-points): 11 s on 16 vCPUs (AMD EPYC).", "Our DFT code, r²SCAN DFPT Γ-point phonons, permittivity and Born charges with their ground state (28 atoms, 72 k-points, further k-points of its own for the field's response): 3.0 min on 16 vCPUs (AMD EPYC).", "pydefect, finite-size charge corrections, 12 runs: 2 to 4 s each on 4 vCPUs, summing to 32 s.", "Its runs, timed or not, include those on the perfect crystal, and any on an element, but not those behind its hull of competing phases."]}}